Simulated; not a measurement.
{"formula": "Mg2VN3", "space_group": "Cmc2_1", "property": "point defect", "of": {"defect": "Al on Mg's site"}, "method": {"name": "r²SCAN supercell at one k-point, searched from several starting structures in PBEsol, corrected for its size, and set against HSE06's band edges", "program": "VASP 6.6.1, with our DFT code for the band edges and the permittivity, our DFT code for the search for higher spins, and pydefect 0.10.1 for the correction"}, "notes": ["Charges from +1 to −1 were calculated, in a supercell of 72 atoms whose images lie 9.8 Å apart. There, at one mean-value k-point, away from Γ, VASP relaxed ten defect structures with PBEsol, and then, with r²SCAN, the best at each charge that the defect held. A relaxation stops, often at its first step in the second functional, once it is predicted to gain under 4 meV more in the first or 8 meV in the second, and that gain is counted. One that runs out of steps may have up to 50 meV left. The size correction (after Kumagai and Oba) uses a static permittivity of 10.4 to 14.4 by axis.", "The remaining notes are on the crystal's structure and ground state.", "The gap in r²SCAN is typically 20 to 30% too narrow, by our tests."], "caution": "Some of these results are doubtful; see the notes after them.", "values": {"host_band_gap_eV": 3.06, "stable_charges": null, "transition_levels": [{"charges": "+1/0", "above_valence_band_eV": 2.48, "below_conduction_band_eV": 0.58}], "formation_energy_with_fermi_level_at_valence_band_top_eV": {"+1": -1.61, "0": 0.87}, "formation_energy_with_fermi_level_in_mid_gap_eV": -0.08, "growth_for_these_energies": {"favours_the_defect": "most", "chemical_potentials_from_elements_at_0_K_eV": {"Al": -1.49, "Mg": -0.36}, "in_equilibrium_with": ["solid AlN from the Materials Project", "solid VN from the Materials Project"]}, "unpaired_electrons": {"+1": 0, "0": 1}, "capture_of_a_carrier": {"charge_before": 0, "captures": "hole", "zero_phonon_line_eV": 2.48, "relaxation_energy_eV": null, "mean_phonon_energy_meV": null, "huang_rhys_factor": null, "classical_barrier_to_nonradiative_capture_eV": null, "emission_peak_if_radiative_eV": null, "emission_width_at_300_K_eV": null}}, "structure": {"cell": {"a": 9.849, "b": 5.788, "c": 5.05}, "sites": [["Mg", "8b", 0.1648, 0.1661, 0], ["V", "4a", 0, 0.3361, 0.4943], ["N", "4a", 0, 0.3641, 0.1296], ["N", "8b", 0.1484, 0.1839, 0.5824]], "relaxed_in": "r²SCAN", "starting_structure": "a calculated one from the Materials Project"}, "ground_state": {"method": "r²SCAN", "program": "our DFT code", "energy_above_hull_meV_per_atom": 0, "magnetic_order": "none"}, "notes_on_the_results": {"notes": ["Aligned by the mean electrostatic potential, HSE06's valence-band top lies 0.51 eV below r²SCAN's, and its conduction-band bottom 0.38 eV above r²SCAN's, whose gap is 2.17 eV with the supercell's settings. Unless it is said below, a deep level stays put while those edges move, so its depth changes by that edge's shift.", "It isn't known whether the defect can turn negative.", "At a charge of +1, it has 4 N at 1.91 Å, where Mg had 4 N at 2.07 to 2.12 Å. At a charge of 0, with one unpaired electron and 47% of the atoms' spin on two V, it has 4 N at 1.91 Å, where Mg had 4 N at 2.07 to 2.12 Å.", "Where a closed shell's last filled and first empty orbitals lay close in energy and were at least partly localised, our DFT code relaxed it in r²SCAN both without spin and as a triplet. For the charge of −1, where they lay 0.09 eV apart, the triplet was then relaxed in VASP too, and there it lies 0.57 eV lower than the closed shell once the spread carriers have moved with the band edges (0.19 eV lower before), and so takes its place. No state with opposed spins and no net moment was sought.", "At a charge of 0 the defect can capture a hole from the valence-band top, which frees 2.48 eV. The energy that the atoms then give to phonons is too sensitive to the small forces that were left on the initial structure, so it isn't given, and nor is what follows from it. Any error in HSE06's gap passes into these energies.", "At a charge of −1 the extra electrons spread widely from each of the search's usual starting structures that settled in PBEsol, whose conduction band lies too low. So four distorted starting structures were relaxed again at a k-point where that band lies 0.18 eV higher. None gave a settled structure with those electrons localised in the gap. The triplet at that charge comes from a separate test. A DX centre isn't ruled out.", "This method gives each carrier all of its band edge's move from r²SCAN to HSE06, or none of it, though a carrier may really take a part. Carriers in a wide orbital are given all of it, which raises the calculated state by 0.4 eV at a charge of −1, and may be too much. So the energy at a charge of −1 turns on that, and isn't settled. That leaves the list of stable charges unsettled.", "These numbers aren't settled, and are only for information. The charges that came out stable are +1 and 0. With the Fermi level at the valence-band top, the formation energy came out at 4.02 eV at a charge of −1.", "N₂ is taken as no richer than at 1000 K and 1 bar, and all else is at 0 K. With the Fermi level less than 1.61 eV above the valence-band top its energy is below zero, so it would form until it had pushed the Fermi level back.", "Only the nearest neighbours are listed, so longer bonds may be left out. HSE06 often makes so wide a gap too narrow, by a few tenths of an eV or, in the widest, by over 2 eV, so levels may lie further from one edge or both than is given, and one just inside the true gap may be missed. The edges' error also passes into the formation energies of charged states, and of those with a shallow or localised carrier."], "on_the_method": {"known_error": "Twenty donors' levels were 0.15 eV from measured ones on average, but the seven deeper than 0.1 eV were 0.4 off and the worst 1.4; formation energies were 0.5 eV off for Schottky and Frenkel pairs, nearly all in halides, and a like calculation of neutral oxygen vacancies was 0.8 eV off."}}, "run_times": {"this_property": ["Our DFT code, r²SCAN single point (12 atoms, 72 k-points): 5 s on 4 vCPUs (Intel Xeon 6975P-C).", "Our DFT code, HSE06 single point with band energies (12 atoms, 64 k-points, bands at 4 k-points): 47 s on 16 vCPUs (Intel Xeon).", "Our DFT code, r²SCAN single point with band energies (12 atoms, 126 k-points, bands at 4 k-points): 15 s on 4 vCPUs (Intel Xeon).", "Our DFT code, r²SCAN DFPT Γ-point phonons, permittivity and Born charges with their ground state (12 atoms, 96 k-points, further k-points of its own for the field's response): 87 s on 4 vCPUs (Intel Xeon Platinum 8175M).", "pydefect, finite-size charge corrections, 22 runs: 2 to 5 s each on 4 vCPUs (AMD EPYC), summing to 58 s.", "Our DFT code, r²SCAN relaxation of a supercell's atoms, to compare its spins, 2 runs (72 atoms, 1 k-point): 62 s (2 steps) and 5.5 min (spin-polarised, 6 steps) on 4 vCPUs (Intel Xeon).", "Its runs, timed or not, include those on the perfect crystal, and any on an element, but not those behind its hull of competing phases."]}}